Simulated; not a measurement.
{"formula": "C15H14BrNO", "space_group": "P-1", "property": "band gap", "method": {"name": "HSE06, without phonons or spin–orbit coupling, but for the values that name the coupling", "program": "dft", "known_error": "In our tests on crystals of molecules or rare-gas atoms, HSE06's gap was 2 to 4.6 eV narrower than our G₀W₀'s and 3.8 narrower than one measured band gap, though 0.3 above one edge of absorption."}, "notes": ["HSE06's band edges were sought on its k-mesh, at points where the ground state's bands lie at or near their edges, and where its own levels pointed to a narrower gap. So a place that symmetry doesn't fix is usually taken from those bands, and is only rough.", "Coordinates of k are in the reciprocal axes of the conventional cell."], "values": {"band_gap_eV": 4.47, "gap_type": "indirect", "valence_top_at": "zone-boundary point k = (0, 0, 0.5)", "conduction_bottom_at": "zone-boundary point k = (0.5, 0.5, 0.5)", "least_direct_gap_eV": 4.56, "least_direct_gap_at": "near k = (0.33, −0.31, 0.29)", "band_gap_with_spin_orbit_eV": 4.46}, "structure": {"cell": {"a": 6.239, "b": 10.245, "c": 10.631, "alpha": 66.91, "beta": 78.52, "gamma": 86.19}, "sites": [["C", "2i", 0.032, 0.1117, 0.3114], ["C", "2i", 0.0316, -0.0104, 0.1592], ["C", "2i", 0.07, 0.9822, 0.7251], ["C", "2i", 0.2307, 0.1762, 0.2329], ["C", "2i", 0.1974, 0.4588, 0.3533], ["C", "2i", 0.2189, 0.2974, 0.6025], ["C", "2i", 0.2306, 0.0539, 0.0808], ["C", "2i", 0.289, 0.0484, 0.6413], ["C", "2i", 0.3311, 0.1474, 0.1174], ["C", "2i", 0.2964, 0.5261, 0.2146], ["C", "2i", 0.319, 0.3719, 0.4507], ["C", "2i", 0.363, 0.5837, 0.7348], ["C", "2i", 0.4342, 0.7947, 0.3588], ["C", "2i", 0.4592, 0.6496, 0.5945], ["C", "2i", 0.4838, 0.4941, 0.8304], ["H", "2i", 0.0446, 0.0849, 0.868], ["H", "2i", 0.024, 0.4701, 0.387], ["H", "2i", 0.0458, 0.865, 0.599], ["H", "2i", 0.0482, 0.2686, 0.6149], ["H", "2i", 0.2209, 0.3671, 0.6584], ["H", "2i", 0.1928, 0.6037, 0.7684], ["H", "2i", 0.3088, 0.2482, 0.2625], ["H", "2i", 0.3079, 0.03, -0.0085], ["H", "2i", 0.2912, 0.0747, 0.53], ["H", "2i", 0.3381, 0.8877, 0.3136], ["H", "2i", 0.4064, 0.4424, 0.9386], ["H", "2i", 0.4173, 0.9699, 0.6703], ["H", "2i", 0.4133, 0.7134, 0.3193], ["H", "2i", 0.4882, 0.1955, 0.0582], ["O", "2i", 0.332, 0.737, 0.5075], ["N", "2i", 0.3416, 0.1705, 0.6682], ["Br", "2i", 0.1263, 0.6447, 0.0831]], "relaxed_in": "r²SCAN+rVV10", "starting_structure": "a measured one from the Crystallography Open Database"}, "ground_state": {"method": "r²SCAN+rVV10", "program": "dft", "energy_above_hull_meV_per_atom": 234, "band_gap_eV": 3.63, "magnetic_order": "none"}, "notes_on_the_results": {"notes": ["The gap with spin–orbit coupling is HSE06's, less the 0.01 eV that the coupling takes from the gap in r²SCAN on this structure.", "The remaining notes are on the crystal's structure and ground state.", "Its volume ends 8% smaller than in the measured structure from which it began. The calculation leaves out thermal and zero-point expansion."]}, "run_times": {"this_property": ["HSE06 single point with band energies (64 atoms, 12 k-points, bands at 7 k-points): 23 s on 32 vCPUs (Intel Xeon).", "r²SCAN single point, 2 runs (64 atoms): 10 s (16 k-points) and 11 s (72 k-points) on 16 vCPUs.", "r²SCAN single point with band energies, 3 runs (64 atoms, 16 k-points): from 8 s (bands at 30 k-points) to 26 s (bands at 45 k-points) on 16 vCPUs, summing to 51 s.", "r²SCAN+SOC single point with band energies (64 atoms, 16 k-points, with a search for the band edges over many further k-points): 84 s on 16 vCPUs (Intel Xeon).", "Together these used 54 vCPU-minutes.", "Of these, the runs added for a study of the band edges with spin–orbit coupling (methods run: r²SCAN, r²SCAN+SOC) used 42 vCPU-minutes.", "A calculation may also rest on runs that weren't added for it."]}}